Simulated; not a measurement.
{"formula": "Y2FeAgC", "space_group": "P4/mmm", "property": "relaxed structure and formation energy", "method": {"name": "r²SCAN", "program": "dft", "known_error": "On magnetic metals in our tests, it missed measured formation enthalpies by 0.08 eV per atom and volumes by 2% on average. Its competing phases and elements may have used any of our builds. Put on one zero, their energies agreed within 0.13 meV per atom in nine of ten, but about one magnetic run in fifty ended in another state."}, "notes": ["A learned potential took the relaxation's first steps, and DFT finished it. No distortion of lower symmetry was looked for, except any that an order of spins or orbitals brings, so the crystal may be unstable against one.", "The hull is built from a list of measured and predicted phases of these elements, in the same method. Most of those were relaxed by a learned potential and then loosely by DFT, which in a few left the potential's cell as it was.", "In our tests the cohesive energies of 22 transition metals missed by 0.4 eV per atom on average, and a compound carries its elements' errors in proportion.", "The states at the Fermi level are averaged over about 0.1 eV.", "Our list of phases has no other structure of this formula, so none was compared.", "r²SCAN puts the magnetic metals Cr, Fe and Co too low in energy beside many of their compounds, so one that has been made can seem unstable, most of all where that element is among its competing phases. In our tests, the formation energies of CoSb, Co₂P, Zr₂Co, HfCo₂, FeGe, FeSi and Cr₃Si lay about 0.1 to 0.2 eV per atom above measured ones, but those of Pt's alloys with Cr or Fe (CrPt₃, FePt, FePt₃ and Fe₃Pt) lay about as far below.", "r²SCAN can give a metal moments that are too large, or that the real one lacks, and can choose the wrong order."], "structure": {"cell": {"a": 5.007, "c": 3.743}, "sites": [["Y", "2e", 0, 0.5, 0.5], ["Fe", "1a", 0, 0, 0], ["Ag", "1c", 0.5, 0.5, 0], ["C", "1b", 0, 0, 0.5]], "relaxed_in": "r²SCAN", "before_relaxation": {"source": "a calculated one from the Open Quantum Materials Database", "space_group": "P4/mmm", "cell": {"a": 5.02, "c": 3.674}, "sites": [["Y", "2e", 0, 0.5, 0.5], ["Fe", "1a", 0, 0, 0], ["Ag", "1c", 0.5, 0.5, 0], ["C", "1b", 0, 0, 0.5]]}}, "values": {"formation_energy_eV_per_atom": -0.34, "energy_above_hull_meV_per_atom": 0, "cohesive_energy_eV_per_atom": 5.02, "band_gap_eV": 0.0, "states_at_fermi_level_per_eV_per_atom": 0.39, "unenhanced_sommerfeld_coefficient_mJ_per_K2_per_mol_of_atoms": 0.92, "density_g_per_cm3": 6.26, "volume_Å3_per_atom": 18.77, "magnetic_order": "antiferromagnetic", "kind_of_order_is_decided_in_this_method": true, "net_moment_μB_per_formula_unit": 0.0, "dimensions_of_bonding": 3, "is_polar": false, "nearest_neighbours_Å": {"Fe–C": 1.87, "Y–C": 2.5, "Y–Ag": 3.13}, "neighbours": {"Y": "2 C at 2.50 Å (180° apart), 4 Fe at 3.13 Å, 4 Ag at 3.13 Å and 4 Y at 3.54 Å", "Fe": "2 C at 1.87 Å (180° apart), 8 Y at 3.13 Å and 4 Ag at 3.54 Å", "Ag": "8 Y at 3.13 Å and 4 Fe at 3.54 Å", "C": "2 Fe at 1.87 Å (180° apart) and 4 Y at 2.50 Å [CFe₂Y₄ octahedron]"}, "shortest_distances_of_other_pairs_Å": {"Fe–Fe": 3.74, "Ag–Ag": 3.74}, "lowest_mixture_of_other_formulas": [{"formula": "YAg", "space_group": "Pm-3m", "share_of_atoms": 0.4, "formation_energy_eV_per_atom": -0.323, "structure_is_from": "the Materials Project"}, {"formula": "Y12Fe5C15", "space_group": "P-62m", "share_of_atoms": 0.356, "formation_energy_eV_per_atom": -0.403, "structure_is_from": "Alexandria"}, {"formula": "Fe", "share_of_atoms": 0.144}, {"formula": "Y2C", "space_group": "R-3m", "share_of_atoms": 0.1, "formation_energy_eV_per_atom": -0.418, "structure_is_from": "the Materials Project"}], "energy_above_that_mixture_meV_per_atom": -26}, "notes_on_the_results": {"notes": ["The formation energy is relative to hcp Y (ferromagnetic in r²SCAN, unlike the real metal; the moments lower that metal by about 40 meV per Y atom), ferromagnetic bcc Fe, fcc Ag and graphite."]}, "run_times": {"relaxation_and_ground_state": ["The learned potential PET-OMat, first guess at the structure, which DFT may not use (5 atoms): 9 s on 4 vCPUs (Intel Xeon).", "r²SCAN single point, 24 runs: from 5 s (5 atoms, 448 k-points, light settings) to 28 s (10 atoms, 224 k-points, spin-polarised, light settings) on 4 vCPUs (AMD EPYC), summing to 6.6 min.", "r²SCAN single point, 5 runs (spin-polarised): from 13 s (10 atoms, 490 k-points) to 24 s (20 atoms, 128 k-points, light settings) on 16 vCPUs (AMD EPYC), summing to 95 s.", "r²SCAN relaxation, 3 runs (5 atoms, spin-polarised): from 18 s (432 k-points, 5 steps) to 28 s (350 k-points, 7 steps) on 4 vCPUs (AMD EPYC), summing to 70 s.", "r²SCAN relaxation, 4 runs (spin-polarised): from 11 s (5 atoms, 882 k-points, 4 steps) to 39 s (20 atoms, 120 k-points, 6 steps) on 16 vCPUs (AMD EPYC), summing to 87 s.", "r²SCAN single point with band energies (10 atoms, 490 k-points, bands at 144 k-points, spin-polarised): 19 s on 16 vCPUs (AMD EPYC).", "Together these used 85 vCPU-minutes."]}}